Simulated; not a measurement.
{"formula": "Cs2URe3O12", "space_group": "R-3m", "property": "band gap", "method": {"name": "HSE06, without phonons or spin–orbit coupling", "program": "dft"}, "notes": ["HSE06 exaggerates a metal's splitting of the spins, and can make a half-metal of one that really has no such gap, or no moments.", "The calculation keeps the crystal's symmetry, so it could miss a gap that needs orbitals or charges to order, or atoms to pair.", "Spin–orbit coupling, which is left out, can open a gap in a partly filled 4d or 5d shell.", "An atomic sphere holds only a third to three quarters of a 4d or 5d ion's spin.", "The remaining notes are on the crystal's structure and ground state.", "The magnetic orders were compared without spin–orbit coupling, which is strong on Re, and can change which is lowest.", "r²SCAN+U can choose the wrong magnetic order, or give one to a crystal that really has none."], "caution": "Some of these results are doubtful; see the notes after them.", "values": {"band_gap_eV": 0.0, "gap_of_one_spin_eV": 2.69, "sizes_of_the_largest_moments_within_atomic_spheres_μB": {"U": 0.94, "Re": 0.61}}, "structure": {"cell": {"a": 7.26, "c": 18.742}, "sites": [["Cs", "6c", 0, 0, 0.3811], ["U", "3a", 0, 0, 0], ["Re", "9d", 0.5, 0, 0.5], ["O", "18h", 0.1229, 0.8771, 0.1785], ["O", "18h", 0.1368, 0.8632, 0.9355]], "relaxed_in": "r²SCAN+U (U = 1 eV on uranium)", "starting_structure": "a calculated one from the Alexandria database"}, "ground_state": {"method": "r²SCAN+U", "program": "dft", "energy_above_hull_meV_per_atom": 96, "band_gap_eV": 0.0, "band_gap_with_spin_orbit_eV": 0.0, "magnetic_order": "ferromagnetic"}, "notes_on_the_results": {"notes": ["It is a half-metal in HSE06: the minority spin has a gap of 2.69 eV, with the Fermi level about 2.4 eV above the gap's lower edge.", "HSE06's state is the lower of two that were found with the d or f orbitals filled differently, by 14 meV per atom.", "The moments change markedly in HSE06: one on U is 0.94 μB, against 0.07 μB in r²SCAN+U.", "In r²SCAN+U it isn't a half-metal.", "HSE06's run for the gap ends with other moments than the ground state's: the net moment per formula unit goes from 2.68 to 5.00 μB and the moment on one U goes from 0.07 to 0.94 μB.", "The remaining notes are on the crystal's structure and ground state.", "The crystal comes out as a metal with its U, which suits insulators: a U favours moments, and an order of charges or orbitals that would open a gap can be missed."], "on_the_method": {"known_error": "In our tests HSE06 and r²SCAN disagreed on which magnets are half-metals, as on Co₂MnSi and Co₂FeSi, and we have no test of one spin's gap against measurement."}}, "run_times": {"this_property": ["HSE06 single point with band energies (18 atoms, 4×4×4 k-mesh, bands at 4 k-points, spin-polarised): 8.2 min on 16 vCPUs (Intel Xeon).", "HSE06 single point with band energies (18 atoms, 4×4×4 k-mesh, bands at 4 k-points, spin-polarised): 7.0 min on 32 vCPUs (Intel Xeon).", "PBEsol+U single point, 8 runs (18 atoms, 2×2×2 k-mesh, spin-polarised): 16 to 96 s each on 4 vCPUs (Intel Xeon), summing to 6.8 min.", "PBEsol+U search for the lowest filling of the orbitals (18 atoms, 2×2×2 k-mesh, spin-polarised, light settings): 9.9 min on 4 vCPUs (Intel Xeon).", "Together these used 7.0 vCPU-hours."]}}